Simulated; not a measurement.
{"formula": "ZnTa2N4", "space_group": "Fd-3m", "property": "shifts of the vibrations at Γ with pressure", "method": {"name": "harmonic modes at Γ, from force constants by perturbation theory in r²SCAN, in cells with 2% less and more volume, with the shape and atoms relaxed", "program": "The DFT code, with our own scripts for the modes and their slopes", "known_error": "In our tests on 14 insulators without moments, half of 62 measured slopes, all under 10 cm⁻¹ per GPa, were met within 0.4, and nine in ten within 1.1."}, "notes": ["A Grüneisen parameter is −d ln ν/d ln V, and a slope is that times the frequency over the bulk modulus, both at zero pressure and 0 K.", "A line whose frequency is imaginary or zero is given no shift.", "In our tests, two codes' Grüneisen parameters differed by up to 0.15 for lines above 170 cm⁻¹, and mostly by up to 0.4 for those from 90 to 150, and none under 90 was compared. For a line near 90 cm⁻¹ that pressure softens fast, they were −5.9 and −4.4.", "Polar modes are taken at their transverse frequencies.", "A negative frequency is an imaginary one.", "The values leave out spin–orbit coupling."], "caution": "Some of these results are doubtful; see the notes after them.", "values": {"highest_mode_slope_cm-1_per_GPa": null, "highest_mode_gruneisen_parameter": null, "least_gruneisen_parameter_of_modes_from_50_cm-1": null, "modes": [{"frequency_cm-1": -151, "symmetry": "T1u", "allowed_in": "infrared", "gruneisen_parameter": null, "slope_cm-1_per_GPa": null, "kinetic_energy_and_motion": "N 54%, Ta 44%; stretches Ta–N"}, {"frequency_cm-1": -54, "symmetry": "T2u", "allowed_in": "neither Raman nor infrared", "gruneisen_parameter": null, "slope_cm-1_per_GPa": null, "kinetic_energy_and_motion": "Ta 100%"}, {"frequency_cm-1": 112, "symmetry": "Eu", "allowed_in": "neither Raman nor infrared", "gruneisen_parameter": null, "slope_cm-1_per_GPa": null, "kinetic_energy_and_motion": "Ta 100%"}, {"frequency_cm-1": 172, "symmetry": "T2g", "allowed_in": "Raman", "gruneisen_parameter": null, "slope_cm-1_per_GPa": null, "kinetic_energy_and_motion": "Zn 99%"}, {"frequency_cm-1": 173, "symmetry": "T1u", "allowed_in": "infrared", "gruneisen_parameter": null, "slope_cm-1_per_GPa": null, "kinetic_energy_and_motion": "Zn 79%"}, {"frequency_cm-1": 292, "symmetry": "T1u", "allowed_in": "infrared", "gruneisen_parameter": null, "slope_cm-1_per_GPa": null, "kinetic_energy_and_motion": "Ta 72%, N 24%"}, {"frequency_cm-1": 332, "symmetry": "A2u", "allowed_in": "neither Raman nor infrared", "gruneisen_parameter": null, "slope_cm-1_per_GPa": null, "kinetic_energy_and_motion": "Ta 100%"}, {"frequency_cm-1": 338, "symmetry": "T2u", "allowed_in": "neither Raman nor infrared", "gruneisen_parameter": null, "slope_cm-1_per_GPa": null, "kinetic_energy_and_motion": "N 100%; stretches Ta–N"}, {"frequency_cm-1": 485, "symmetry": "T1g", "allowed_in": "neither Raman nor infrared", "gruneisen_parameter": null, "slope_cm-1_per_GPa": null, "kinetic_energy_and_motion": "N 100%; stretches Ta–N"}, {"frequency_cm-1": 533, "symmetry": "T1u", "allowed_in": "infrared", "gruneisen_parameter": null, "slope_cm-1_per_GPa": null, "kinetic_energy_and_motion": "N 97%; stretches Ta–N and Zn–N"}, {"frequency_cm-1": 541, "symmetry": "Eg", "allowed_in": "Raman", "gruneisen_parameter": null, "slope_cm-1_per_GPa": null, "kinetic_energy_and_motion": "N 100%; stretches Ta–N"}, {"frequency_cm-1": 541, "symmetry": "Eu", "allowed_in": "neither Raman nor infrared", "gruneisen_parameter": null, "slope_cm-1_per_GPa": null, "kinetic_energy_and_motion": "N 100%; stretches Ta–N"}, {"frequency_cm-1": 562, "symmetry": "T2g", "allowed_in": "Raman", "gruneisen_parameter": null, "slope_cm-1_per_GPa": null, "kinetic_energy_and_motion": "N 99%; stretches Ta–N and Zn–N"}, {"frequency_cm-1": 697, "symmetry": "A2u", "allowed_in": "neither Raman nor infrared", "gruneisen_parameter": null, "slope_cm-1_per_GPa": null, "kinetic_energy_and_motion": "N 100%; stretches Zn–N and Ta–N"}, {"frequency_cm-1": 717, "symmetry": "T2g", "allowed_in": "Raman", "gruneisen_parameter": null, "slope_cm-1_per_GPa": null, "kinetic_energy_and_motion": "N 100%; stretches Ta–N"}, {"frequency_cm-1": 758, "symmetry": "A1g", "allowed_in": "Raman", "gruneisen_parameter": null, "slope_cm-1_per_GPa": null, "kinetic_energy_and_motion": "N 100%; stretches Zn–N and Ta–N"}], "bulk_modulus_GPa": 223}, "structure": {"origin_choice": 2, "cell": {"a": 8.728}, "sites": [["Zn", "8a", 0.125, 0.125, 0.125], ["Ta", "16d", 0.5, 0.5, 0.5], ["N", "32e", 0.2609, 0.2609, 0.2609]], "relaxed_in": "r²SCAN", "starting_structure": "a calculated one from the Alexandria database"}, "ground_state": {"method": "r²SCAN", "program": "dft", "energy_above_hull_meV_per_atom": 30, "magnetic_order": "none"}, "notes_on_the_results": {"notes": ["An imaginary frequency means that in r²SCAN the crystal would distort along that vibration. Moving the atoms along the vibration at 151i cm⁻¹ would lower the space group to I4_1md, R3m or Ima2, or further, depending on how its components are combined.", "No shift counts as a value, since the structure is unstable as calculated.", "Its harmonic spectrum, by frozen waves, has a mode of 149i cm⁻¹ at Γ, so the crystal may distort at 0 K, and all of this is for the undistorted structure.", "The remaining notes are on the crystal's structure and ground state.", "At its size, the gap in r²SCAN is typically 20 to 40% too narrow, by our tests, and can be under half the real one."]}, "run_times": {"this_property": ["r²SCAN relaxation in a fixed cell, 3 runs (14 atoms, 6×6×6 k-mesh): from 4 s (1 step) to 12 s (3 steps) on 4 vCPUs (AMD EPYC), summing to 22 s.", "r²SCAN DFPT Γ-point phonons with their ground state, 3 runs (14 atoms, 6×6×6 k-mesh): 26 to 34 s each on 16 vCPUs (AMD EPYC), summing to 88 s.", "Together these used 25 vCPU-minutes."]}}